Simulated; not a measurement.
{"formula": "Pt9CuAl2", "space_group": "P4/mmm", "property": "electric field gradients and quadrupole couplings", "method": {"name": "r²SCAN", "program": "dft", "known_error": "These runs use's own PAW data, which differ from the ground state's."}, "notes": ["The gradients are for atoms at rest. Vzz is the tensor's principal value of largest size. A coupling is the size of eQVzz/h, for the isotope's tabulated quadrupole moment Q (Stone, IAEA, INDC(NDS)-0833, 2021). A site's number counts its element's sites in the structure's order.", "Spin–orbit coupling is left out, which can move the gradients at and beside Pt. In our tests it moved some heavy elements' by next to nothing, and Bi's in Bi₂Se₃ by over half."], "caution": "Some of these results are doubtful; see the notes after them.", "values": {"sites": {"Pt1": {"Vzz_1e21_V_per_m2": -3.74, "asymmetry": 0.0, "Vzz_axis": "along c"}, "Pt2": {"Vzz_1e21_V_per_m2": -11.5, "asymmetry": 0.13, "Vzz_axis": "at right angles to c"}, "Pt3": {"Vzz_1e21_V_per_m2": -10.8, "asymmetry": 0.0, "Vzz_axis": "along c"}, "Pt4": {"Vzz_1e21_V_per_m2": -6.87, "asymmetry": 0.3, "Vzz_axis": "at right angles to c"}, "Cu": {"Vzz_1e21_V_per_m2": null}, "Al": {"Vzz_1e21_V_per_m2": -0.1, "asymmetry": 0.0, "isotope": "27Al", "quadrupole_coupling_size_MHz": 0.363, "highest_NQR_line_MHz": 0.109}}}, "structure": {"cell": {"a": 3.881, "c": 11.657}, "sites": [["Pt", "1a", 0, 0, 0], ["Pt", "2e", 0, 0.5, 0.5], ["Pt", "2g", 0, 0, 0.334], ["Pt", "4i", 0, 0.5, 0.167], ["Cu", "1c", 0.5, 0.5, 0], ["Al", "2h", 0.5, 0.5, 0.3291]], "relaxed_in": "r²SCAN", "starting_structure": "a calculated one from the Alexandria database"}, "ground_state": {"method": "r²SCAN", "program": "dft", "energy_above_hull_meV_per_atom": 27, "magnetic_order": "none"}, "notes_on_the_results": {"notes": ["In 10²¹ V/m², Vzz comes out as +0.52 (asymmetry 0.00) at Cu. That isn't given as a value, since it changes much with the k-points.", "At Pt1, a coarser mesh of k-points changes the gradient by 10%.", "By Löwdin's projections in the DFT code, Pt2's d orbitals hold 8.96 electrons, and dxy + dx²−y² − (dxz + dyz)/2 − dz² is +0.06, with z along the axis of Vzz; Pt3's d orbitals hold 8.96 electrons, and dxy + dx²−y² − (dxz + dyz)/2 − dz² is +0.05, with z along the axis of Vzz; Pt4's d orbitals hold 8.98 electrons, and dxy + dx²−y² − (dxz + dyz)/2 − dz² is +0.08, with z along the axis of Vzz. These counts move charge from anions to cations, so they compare only between sites with like neighbours, and to about 0.03 electron. A positive imbalance makes Vzz more positive, but uneven p orbitals, which aren't counted, often outweigh it.", "The gradient at Pt1, Pt2, Pt3 and Pt4 is what is left of large parts that cancel.", "At Al, a coarser mesh of k-points may change the gradient by up to a quarter, or by 0.04 × 10²¹ V/m² where it is small.", "We haven't compared a gradient at Pt1, Pt2, Pt3 and Pt4 with measurement, so the known error doesn't cover it."]}, "run_times": {"this_property": ["r²SCAN single point with electric field gradients (12 atoms, 1,024 k-points): 42 s on 4 vCPUs (Intel Xeon).", "r²SCAN single point with electric field gradients on a coarser k-mesh as a check (12 atoms, 486 k-points): 20 s on 4 vCPUs (Intel Xeon).", "r²SCAN single point (12 atoms, 486 k-points): 20 s on 4 vCPUs (AMD EPYC).", "Together these used 5.5 vCPU-minutes."]}}